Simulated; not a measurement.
{"formula": "Na3Mn2PuS6", "space_group": "C2/m", "property": "magnetic ground state among collinear orders", "method": {"name": "r²SCAN", "program": "dft", "known_error": "On compounds of Ce, Yb and the actinides in our tests, it told rightly whether a magnet has a net moment or is an antiferromagnet in 29 of 41, and gave moments to 30 of 43 that have no magnetic order."}, "notes": ["The moments are spins alone, and a site's is that within a sphere whose radius is about 0.4 of its atom's shortest bond.", "A label such as S1 counts that element's sites, in the structure's order.", "The values with spin–orbit coupling rest on a further run, with no atom moved and the spins started along c. All the others leave it out. A small change in an actinide's spin doesn't show that the coupling matters little.", "The polarisation is averaged over about 0.1 eV.", "A partly filled 5f shell has several states in r²SCAN, and a calculation can end in one that is up to 0.1 eV per atom above the lowest, with another gap and another ranking of the magnetic orders.", "The moments on plutonium are the spins alone, without the orbital moment, which opposes the spin and is usually as large or larger. The real moments on plutonium, and their order, may be quite different, or they may vanish. With five 5f electrons plutonium's real moment is about 1 μB at most, and with six it is zero, so a larger spin here doesn't mean a larger real moment.", "Without a U, r²SCAN can turn an insulating sulfide or selenide with moments into a metal, as r²SCAN did GaV₄S₈ in our tests, though most such metals had no gap in HSE06 either.", "r²SCAN can give a metal moments that are too large, or that the real one lacks, and can choose the wrong order."], "caution": "Some of these results are doubtful; see the notes after them.", "structure": {"cell": {"a": 6.435, "b": 11.478, "c": 6.938, "beta": 107.83}, "sites": [["Na", "2a", 0, 0, 0], ["Na", "4g", 0, 0.3343, 0], ["Mn", "4h", 0, 0.1646, 0.5], ["Pu", "2d", 0, 0.5, 0.5], ["S", "4i", 0.2283, 0, 0.7218], ["S", "8j", 0.2533, 0.326, 0.7128]], "relaxed_in": "r²SCAN", "starting_structure": "a calculated one from the Alexandria database"}, "values": {"magnetic_order": "ferromagnetic", "kind_of_order_is_decided_in_this_method": false, "net_moment_μB_per_formula_unit": 13.0, "magnetisation_T": 0.62, "site_moments_μB": {"Mn": 4.07, "Pu": 4.19, "S1": -0.04, "S2": -0.06}, "spin_polarisation_at_fermi_level_percent": 100, "whole_band_gap_of_the_insulating_spin_eV": 2.67, "with_spin_orbit": {"sizes_of_spin_moments_μB": {"Mn": 4.08, "Pu": 3.93}, "net_spin_moment_μB_per_formula_unit": 12.84}, "without_it_on_the_same_k_points": {"sizes_of_spin_moments_μB": {"Mn": 4.07, "Pu": 4.19}, "net_spin_moment_μB_per_formula_unit": 13.0}, "list_of_orders": [{"order": "parallel spins", "energy_meV_per_magnetic_atom": 0}, {"order": "spins opposed in none of the Mn–Pu pairs at 3.73 Å, none of the Mn–Mn pairs at 3.77 Å, none of the Mn–Pu pairs at 3.85 Å and all of the Mn–Mn pairs at 6.94 Å", "energy_meV_per_magnetic_atom": 2.5}, {"order": "spins opposed in none of the Mn–Pu pairs at 3.73 Å, 2/3 of the Mn–Mn pairs at 3.77 Å, all of the Mn–Pu pairs at 3.85 Å and all of the Mn–Mn pairs at 6.94 Å", "energy_meV_per_magnetic_atom": 23}, {"order": "spins opposed in all of the Mn–Pu pairs at 3.73 Å, 2/3 of the Mn–Mn pairs at 3.77 Å, none of the Mn–Pu pairs at 3.85 Å and all of the Mn–Mn pairs at 6.94 Å", "energy_meV_per_magnetic_atom": 32}, {"order": "Mn opposed to Pu (spins opposed in all of the Mn–Pu pairs at 3.73 Å, none of the Mn–Mn pairs at 3.77 Å, all of the Mn–Pu pairs at 3.85 Å and none of the Mn–Mn pairs at 6.94 Å)", "energy_meV_per_magnetic_atom": 37}]}, "ground_state": {"method": "r²SCAN", "program": "dft", "energy_above_hull_meV_per_atom": 28}, "notes_on_the_results": {"notes": ["By their coarse meshes of k-points, the list's energies can be several meV off.", "The magnetic order is undecided, since the lowest states are too close to rank with confidence. One of them has opposed spins and no net moment, and the values are for another.", "This is the lowest state found from 17 collinear starts. The list's distances and energies, per Mn or Pu atom, are from rougher runs with fewer k-points, on the structure relaxed from parallel spins. With the full k-points, and relaxed only where that promised a gain, the best other state lies 2.7 meV per Mn or Pu atom higher. The list leaves out further states, from +25 up.", "It is a half-metal, with its gap in the minority spin. r²SCAN puts the filled 5f levels of plutonium too high and the empty ones too low, which can close a gap, and then makes its magnetic order and spin polarisation unreliable.", "Spin–orbit coupling takes the ground state's density of states at the Fermi level from 0.24 to 0.33 per eV per atom."]}}